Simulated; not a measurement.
{"formula": "MgAl2H8", "space_group": "P-3m1", "property": "effective masses", "method": {"name": "r²SCAN+rVV10 without spin–orbit coupling or phonons, as the bare bands' conductivity masses, averaged over each edge's carriers at 300 K", "program": "The DFT code and BoltzTraP2 26.3.1", "known_error": "In our tests against HSE06 with spin–orbit coupling, r²SCAN's mean masses were 8% off for the electrons of 12 semiconductors and 13% off for the holes of nine, which were mostly too light."}, "notes": ["A carrier's mass is the harmonic mean over directions.", "The distance to the next band is the least at one k-point, among the states within 0.1 eV of the edge.", "Coordinates of k are in the reciprocal axes of the conventional cell.", "The remaining notes are on the crystal's structure and ground state.", "The gap in r²SCAN+rVV10 is typically 20 to 30% too narrow, by our tests."], "values": {"electron_mass_mₑ": 0.83, "electron_masses_by_direction_mₑ": {"in the ab plane": 0.59, "along c": 4.4}, "electron_density_of_states_mass_mₑ": 1.5, "effective_density_of_conduction_states_at_300_K_per_cm3": 4.8e+19, "conduction_bottom_at": "near k = (0, 0, 0.33)", "distance_to_the_next_conduction_band_eV": 0.64, "hole_mass_mₑ": 1.6, "hole_masses_by_direction_mₑ": {"in the ab plane": 1.4, "along c": 2.1}, "hole_density_of_states_mass_mₑ": 4.5, "effective_density_of_valence_states_at_300_K_per_cm3": 2.4e+20, "valence_top_at": "near k = (0.33, 0.32, 0.5)", "distance_to_the_next_valence_band_eV": 0.0}, "structure": {"cell": {"a": 5.203, "c": 5.719}, "sites": [["Mg", "1a", 0, 0, 0], ["Al", "2d", "1/3", "2/3", 0.3024], ["H", "2d", "1/3", "2/3", 0.582], ["H", "6i", 0.1675, 0.8325, 0.1959]], "relaxed_in": "r²SCAN+rVV10", "starting_structure": "a calculated one from the Materials Project"}, "ground_state": {"method": "r²SCAN+rVV10", "program": "dft", "energy_above_hull_meV_per_atom": 56, "magnetic_order": "none"}, "run_times": {"this_property": ["r²SCAN+rVV10 single point with band energies, 2 runs (11 atoms, 100 k-points): 5 s (bands at 2 k-points) and 6 s (bands at 55 k-points) on 4 vCPUs (AMD EPYC).", "r²SCAN+rVV10 single point with band energies, 4 runs (11 atoms, 100 k-points): from 5 s (bands at 284 k-points) to 6 s (bands at 320 k-points) on 16 vCPUs (AMD EPYC), summing to 23 s.", "BoltzTraP2, band interpolation and Boltzmann transport (11 atoms, 3 bands, 559 irreducible k-points): 6 s on 4 vCPUs (AMD EPYC).", "Together these used 7.3 vCPU-minutes."]}}